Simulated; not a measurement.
{"formula": "KAgO", "space_group": "I4/mmm", "property": "point defect", "of": {"defect": "interstitial Ag"}, "method": {"name": "r²SCAN supercell at one k-point, searched from several starting structures in PBEsol, corrected for its size, and set against HSE06's band edges", "program": "VASP 6.6.1, with our DFT code for the band edges and the permittivity, and pydefect 0.10.1 for the correction"}, "notes": ["Charges from +3 to −1 were calculated, in a supercell of 48 atoms whose images lie 10.9 Å apart. There, at one mean-value k-point, away from Γ, VASP relaxed eight defect structures with PBEsol, and then, with r²SCAN, the best at each charge that the defect held. A relaxation stops, often at its first step in the second functional, once it is predicted to gain under 4 meV more in the first or 8 meV in the second, and that gain is counted. One that runs out of steps may have up to 50 meV left. The size correction (after Kumagai and Oba) uses a static permittivity of 5.0 to 6.3 by axis.", "Where Ag has a partly filled d or f shell, its levels are less sure, since r²SCAN misplaces such a shell.", "O₂ is taken as no richer than at 1000 K and 1 bar, and all else is at 0 K.", "The remaining notes are on the crystal's structure and ground state.", "r²SCAN puts Cu's and Ag's filled d levels too high, so such a compound's gap is typically 0.8 to 1.5 eV too narrow, and can close."], "structure": {"cell": {"a": 9.837, "c": 5.447}, "sites": [["K", "8i", 0.3213, 0, 0], ["Ag", "8h", 0.3513, 0.3513, 0], ["O", "8j", 0.2049, 0.5, 0]], "relaxed_in": "r²SCAN", "starting_structure": "a measured one from the Crystallography Open Database"}, "values": {"host_band_gap_eV": 2.94, "stable_charges": [1, 0, -1], "transition_levels": [{"charges": "+1/0", "above_valence_band_eV": 1.02, "below_conduction_band_eV": 1.91}, {"charges": "0/-1", "above_valence_band_eV": 2.11, "below_conduction_band_eV": 0.83}], "formation_energy_with_fermi_level_at_valence_band_top_eV": {"+1": 0.44, "0": 1.46, "-1": 3.57}, "formation_energy_with_fermi_level_in_mid_gap_eV": 1.46, "growth_for_these_energies": {"favours_the_defect": "most", "chemical_potentials_from_elements_at_0_K_eV": {"Ag": 0.0}, "in_equilibrium_with": ["elemental Ag"]}, "opposite_growth": {"chemical_potentials_from_elements_at_0_K_eV": {"Ag": -0.23}, "in_equilibrium_with": ["O₂ gas at 1000 K and 1 bar", "solid K₃AgO₂ from the Materials Project"], "adds_to_formation_energy_eV": 0.23}, "unpaired_electrons": {"+1": 0, "0": 1, "-1": 0}, "capture_of_a_carrier": {"charge_before": 1, "captures": "electron", "zero_phonon_line_eV": 1.91, "relaxation_energy_eV": 0.29, "mean_phonon_energy_meV": 29, "huang_rhys_factor": 10.1, "classical_barrier_to_nonradiative_capture_eV": 2.26, "emission_peak_if_radiative_eV": 1.62, "emission_width_at_300_K_eV": 0.3}}, "ground_state": {"method": "r²SCAN", "program": "our DFT code", "energy_above_hull_meV_per_atom": 0, "magnetic_order": "none"}, "notes_on_the_results": {"notes": ["Aligned by the mean electrostatic potential, HSE06's valence-band top lies 0.75 eV below r²SCAN's, and its conduction-band bottom 0.31 eV above r²SCAN's, whose gap is 1.88 eV with the supercell's settings. Unless it is said below, a deep level stays put while those edges move, so its depth changes by that edge's shift.", "At a charge of +1, it has 4 Ag at 2.83 Å and 4 K at 3.38 Å. At a charge of 0, with one unpaired electron and 35% of the atoms' spin on one Ag, it has 4 Ag at 2.88 Å and 4 K at 3.31 Å. At a charge of −1, it has 8 Ag at 3.09 to 3.70 Å, 4 K at 3.23 Å and 4 O at 3.75 Å.", "At a charge of +1 the defect can capture an electron from the conduction-band bottom, which frees 1.91 eV. The atoms then move, by 2.8 amu^½ Å in mass-weighted distance, and give 0.29 eV to phonons, so the emission peaks at 1.62 eV. Of that relaxation, 0.19 eV is the correction for the cell's size, mostly for the ions' polarisation beyond it. The motion and its forces are only those within the cell. By the forces that set off that motion, the phonons' mean energy is 29 meV, and so the Huang–Rhys factor is 10. That makes the band 0.22 eV wide at half its height in the cold, and 0.30 eV at 300 K. The two states' parabolas cross 2.3 eV up, which is the classical barrier to capture without light. Any error in HSE06's gap passes into these energies. Stiff modes rule the phonons' mean energy, so the Huang–Rhys factor is a lower bound. This isn't the light of a transition within Ag's own d or f shells, which wasn't calculated. In our tests in GaN, this method's emission peaks were 0.15 to 0.9 eV too low.", "Each charge's spin was chosen at a k-point that splits degenerate levels, and in PBEsol unless another came close there, so a higher one may be the true one. Only its likeliest places were calculated, so a lower one may have been missed. Only the nearest neighbours are listed, so longer bonds may be left out. HSE06 often makes so wide a gap too narrow, by a few tenths of an eV or, in the widest, by over 2 eV, so levels may lie further from one edge or both than is given, and one just inside the true gap may be missed. The edges' error also passes into the formation energies of charged states, and of those with a shallow or localised carrier."], "on_the_method": {"known_error": "This sort of defect wasn't checked systematically, but donors' levels deeper than 0.1 eV were 0.4 eV from measured ones on average, and anion vacancies' 0.6 eV; formation energies were 0.5 eV off for Schottky and Frenkel pairs, nearly all in halides, and a like calculation of neutral oxygen vacancies was 0.8 eV off."}}, "run_times": {"this_property": ["Our DFT code, r²SCAN single point (12 atoms, 45 k-points): 5 s on 4 vCPUs (Intel Xeon).", "Our DFT code, HSE06 single point with band energies (12 atoms, 45 k-points, bands at 2 k-points): 47 s on 16 vCPUs (Intel Xeon).", "Our DFT code, r²SCAN single point with band energies (12 atoms, 81 k-points, bands at 4 k-points): 7 s on 4 vCPUs (Intel Xeon).", "Our DFT code, r²SCAN DFPT Γ-point phonons, permittivity and Born charges with their ground state (12 atoms, 81 k-points, further k-points of its own for the field's response): 36 s on 16 vCPUs (AMD EPYC).", "pydefect, finite-size charge corrections, 9 runs: 2 to 3 s each on 4 vCPUs (Intel Xeon), summing to 20 s.", "Its runs, timed or not, include those on the perfect crystal, and any on an element, but not those behind its hull of competing phases."]}}